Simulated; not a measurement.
{"material": "amorphous Hf₂Y₂O₇ on AlGaAs₂", "family": "amorphous insulators on silicon, germanium and other cubic channels", "design": {"channel": "AlGaAs2", "host": "Hf", "guest": "Y", "share": 0.5, "nitrogen": 0}, "what": "one cell of amorphous Hf₂Y₂O₇", "formula": "Hf18Y18O63", "method": "Quenched from the melt with the learned potential PET-MAD, which also gave the vibrations, and relaxed with its cell in r²SCAN (our DFT code). The gap with vibrations is from one snapshot, so its difference from the gap at rest is noisy. A gap is at Γ. It passes over one filled level for every 20 anions, and up to as many empty ones that are spread over fewer than ten atoms. The optical permittivity is from r²SCAN in VASP.", "check_against_measurements": {"summary": "This method failed its check, against internal photoemission from one group on 12 channels and photoemission from seven groups on silicon. Between channels, a change in the insulator's conduction edge over the channel's valence edge was 0.68 eV off (root mean square), where 0.5 was allowed and predicting no change gives 0.70. A change of insulator was 0.69 eV off for electrons, against 0.64, and 0.87 for holes, against 0.92. Without silica, both were about twice as far off as predicting no change. Against internal photoemission, the conduction edges of insulators other than silica lay 0.5 eV too low on silicon, on average, and 0.5 eV too high on germanium. Barriers for holes were 0.7 eV too high on average, and Al₂O₃'s and HfO₂'s on silicon 0.9 to 2.3 eV too high. Nine of the alloy channels weren't compared, SiGe among them. The channel's gap, which the barrier for electrons subtracts, is unchecked, as are the density, the permittivity and the bonds.", "properties": {}}, "caveats": ["By our own rule, a cell is partly crystallised if its cations' strongest Bragg peak is over half a perfect crystal's. Glassy ones have 0.15 to 0.4 of it, and some lie between.", "The hybrid's gaps of these glasses can miss those of real films by about 2 eV either way. Silica's is 9.9 eV against a measured 8.9 (Afanas'ev and Stesmans, 2000)."], "quench_ps": 13.8, "partly_crystallised": false, "density_g_cm3": 6.857, "optical_permittivity_zz": 3.782, "gap_ev": {"r2scan": 4.388, "hse06": 5.415, "dielectric_dependent_pbe0": 6.292, "dielectric_dependent_pbe0_with_vibrations": 5.993}, "cations": {"Hf": {"anions_around": 5.889, "median_bond_angstrom": 2.092}, "Y": {"anions_around": 6.722, "median_bond_angstrom": 2.315}}, "largest_force_left_ev_angstrom": 0.045, "structure_from_learned_potential": {"lattice_angstrom": [[11.266, 0.0, 0.0], [0.0, 11.266, 0.0], [0.0, 0.0, 11.266]], "sites_fractional": [["Hf", 0.8827, 0.7945, 0.1032], ["Hf", 0.3867, 0.6517, 0.7908], ["Hf", 0.6348, 0.3268, 0.4241], ["Y", 0.403, 0.8917, 0.5097], ["Y", 0.1952, 0.1338, 0.7274], ["O", 0.1016, 0.0164, 0.2157], ["O", 0.8476, 0.6716, 0.4087], ["Hf", 0.9654, 0.6009, 0.2965], ["O", 0.2341, 0.027, 0.9507], ["O", 0.2617, 0.6223, 0.668], ["O", 0.2066, 0.353, 0.7299], ["O", 0.0904, 0.8165, 0.805], ["O", 0.2401, 0.656, 0.9004], ["Hf", 0.0976, 0.3465, 0.547], ["O", 0.7659, 0.1241, 0.7096], ["O", 0.5178, 0.0314, 0.1137], ["O", 0.2223, 0.7957, 0.0977], ["O", 0.5508, 0.7091, 0.8767], ["Y", 0.2175, 0.3051, 0.0633], ["O", 0.4485, 0.5117, 0.5375], ["Y", 0.4176, 0.0998, 0.9473], ["O", 0.9891, 0.9066, 0.011], ["Hf", 0.2155, 0.8513, 0.9322], ["O", 0.3232, 0.9894, 0.3479], ["Y", 0.3666, 0.3576, 0.6259], ["O", 0.5357, 0.4898, 0.0887], ["Y", 0.9002, 0.9162, 0.8282], ["Y", 0.027, 0.0994, 0.0518], ["O", 0.9751, 0.8121, 0.2662], ["O", 0.3744, 0.8457, 0.8472], ["O", 0.9881, 0.6471, 0.1153], ["O", 0.708, 0.7076, 0.1847], ["O", 0.093, 0.2489, 0.1912], ["O", 0.8829, 0.1349, 0.2008], ["O", 0.1452, 0.6286, 0.293], ["Y", 0.1836, 0.8441, 0.283], ["Y", 0.2964, 0.5943, 0.4229], ["O", 0.5719, 0.0328, 0.8612], ["O", 0.8423, 0.7296, 0.943], ["O", 0.4284, 0.2901, 0.0123], ["Y", 0.882, 0.5634, 0.5627], ["O", 0.831, 0.9743, 0.4399], ["O", 0.9876, 0.5542, 0.8504], ["O", 0.3074, 0.4384, 0.177], ["Hf", 0.7144, 0.6661, 0.8412], ["Hf", 0.4586, 0.3481, 0.1868], ["Y", 0.5656, 0.1444, 0.6839], ["O", 0.8963, 0.3352, 0.9053], ["Hf", 0.103, 0.6411, 0.7479], ["O", 0.2303, 0.2073, 0.5476], ["O", 0.6266, 0.3036, 0.7893], ["Hf", 0.7737, 0.2216, 0.8613], ["O", 0.113, 0.2191, 0.9125], ["O", 0.4507, 0.4857, 0.8106], ["O", 0.2546, 0.9591, 0.6335], ["O", 0.5814, 0.6919, 0.4022], ["O", 0.7117, 0.5078, 0.9237], ["Y", 0.1919, 0.1433, 0.3506], ["Y", 0.9278, 0.3042, 0.2954], ["Y", 0.8922, 0.1222, 0.5648], ["O", 0.3864, 0.1787, 0.7646], ["O", 0.7917, 0.9278, 0.1935], ["O", 0.0344, 0.4804, 0.6562], ["O", 0.7255, 0.845, 0.7794], ["O", 0.0165, 0.7177, 0.6099], ["Hf", 0.5627, 0.4018, 0.926], ["Y", 0.8938, 0.5055, 0.0135], ["Hf", 0.939, 0.9875, 0.3025], ["O", 0.8794, 0.4676, 0.2066], ["O", 0.5577, 0.9486, 0.3741], ["O", 0.076, 0.9641, 0.4325], ["O", 0.9884, 0.4606, 0.4212], ["O", 0.5508, 0.4489, 0.3112], ["O", 0.7288, 0.6243, 0.6724], ["O", 0.0027, 0.9934, 0.6754], ["O", 0.7868, 0.2454, 0.4312], ["O", 0.1149, 0.4475, 0.9988], ["O", 0.5836, 0.2166, 0.2692], ["Hf", 0.5893, 0.6051, 0.5525], ["Hf", 0.1089, 0.8769, 0.5822], ["Hf", 0.5493, 0.8766, 0.7809], ["Y", 0.7172, 0.8287, 0.3558], ["O", 0.839, 0.0774, 0.9513], ["O", 0.7024, 0.47, 0.5061], ["O", 0.2391, 0.4247, 0.48], ["O", 0.2434, 0.7808, 0.4665], ["O", 0.3949, 0.6617, 0.2468], ["O", 0.3483, 0.205, 0.2353], ["Hf", 0.4718, 0.0666, 0.2755], ["Hf", 0.5593, 0.6109, 0.2264], ["O", 0.6732, 0.2579, 0.0093], ["Hf", 0.0542, 0.3735, 0.8226], ["O", 0.5306, 0.9652, 0.631], ["Y", 0.7107, 0.0976, 0.1119], ["Y", 0.2101, 0.5984, 0.1033], ["O", 0.0254, 0.2138, 0.4361], ["O", 0.4878, 0.7332, 0.6498], ["O", 0.0059, 0.2477, 0.6834], ["O", 0.5184, 0.2549, 0.5308]]}, "structure_after_r2scan": {"lattice_angstrom": [[11.134, 0.219, -0.098], [0.219, 11.459, 0.001], [-0.098, 0.001, 11.054]], "sites_fractional": [["Hf", 0.9561, 0.7989, 0.0845], ["Hf", 0.3926, 0.6467, 0.7978], ["Hf", 0.6099, 0.348, 0.4484], ["Y", 0.4228, 0.8808, 0.5069], ["Y", 0.2125, 0.1142, 0.7213], ["O", 0.0958, 0.0103, 0.1991], ["O", 0.842, 0.6729, 0.4067], ["Hf", 0.9751, 0.6013, 0.3062], ["O", 0.2467, 0.0192, 0.9281], ["O", 0.267, 0.5955, 0.67], ["O", 0.191, 0.3127, 0.7137], ["O", 0.1055, 0.8174, 0.7698], ["O", 0.2329, 0.6593, 0.8975], ["Hf", 0.1068, 0.342, 0.5409], ["O", 0.7685, 0.1003, 0.7103], ["O", 0.528, 0.0436, 0.1274], ["O", 0.1658, 0.7978, 0.0859], ["O", 0.5671, 0.6879, 0.8635], ["Y", 0.211, 0.3144, 0.0706], ["O", 0.4702, 0.4945, 0.5568], ["Y", 0.4159, 0.1075, 0.9634], ["O", 0.0092, 0.9174, 0.9606], ["Hf", 0.2058, 0.8534, 0.9192], ["O", 0.3293, 0.9886, 0.3417], ["Y", 0.3764, 0.3611, 0.6625], ["O", 0.5351, 0.4881, 0.0951], ["Y", 0.8928, 0.95, 0.7966], ["Y", 0.0212, 0.1119, 0.0449], ["O", 0.99, 0.8017, 0.2697], ["O", 0.381, 0.8254, 0.8629], ["O", 0.0187, 0.6285, 0.121], ["O", 0.6499, 0.7283, 0.1904], ["O", 0.0768, 0.2529, 0.1848], ["O", 0.8691, 0.1305, 0.1969], ["O", 0.1561, 0.6242, 0.3135], ["Y", 0.1992, 0.8384, 0.2837], ["Y", 0.2928, 0.5895, 0.4594], ["O", 0.5704, 0.0194, 0.8846], ["O", 0.8346, 0.7054, 0.0031], ["O", 0.429, 0.2967, 0.0172], ["Y", 0.8834, 0.5671, 0.5743], ["O", 0.83, 0.9783, 0.4301], ["O", 0.9309, 0.6049, 0.8102], ["O", 0.2966, 0.4439, 0.1823], ["Hf", 0.7478, 0.6637, 0.8476], ["Hf", 0.4528, 0.3553, 0.1938], ["Y", 0.5681, 0.1292, 0.6941], ["O", 0.9114, 0.3299, 0.9393], ["Hf", 0.1013, 0.6354, 0.7458], ["O", 0.2179, 0.1866, 0.5324], ["O", 0.6328, 0.304, 0.7775], ["Hf", 0.7944, 0.2388, 0.8366], ["O", 0.1288, 0.2164, 0.9142], ["O", 0.4429, 0.4753, 0.8248], ["O", 0.2711, 0.9493, 0.6324], ["O", 0.5499, 0.7077, 0.4095], ["O", 0.721, 0.499, 0.9176], ["Y", 0.1828, 0.1336, 0.3423], ["Y", 0.9041, 0.3052, 0.2927], ["Y", 0.8786, 0.1315, 0.5496], ["O", 0.3934, 0.1786, 0.7742], ["O", 0.823, 0.9119, 0.1603], ["O", 0.048, 0.4737, 0.6689], ["O", 0.7366, 0.8433, 0.8149], ["O", 0.0397, 0.7055, 0.5872], ["Hf", 0.5762, 0.398, 0.9342], ["Y", 0.9025, 0.5086, 0.0218], ["Hf", 0.9384, 0.9798, 0.2933], ["O", 0.8785, 0.4776, 0.2119], ["O", 0.5674, 0.9601, 0.3835], ["O", 0.085, 0.9595, 0.4214], ["O", 0.993, 0.4612, 0.4286], ["O", 0.5231, 0.4671, 0.3258], ["O", 0.729, 0.657, 0.6635], ["O", 0.0188, 0.0128, 0.6587], ["O", 0.7664, 0.2593, 0.4353], ["O", 0.112, 0.4578, 0.9647], ["O", 0.5567, 0.2393, 0.2994], ["Hf", 0.5908, 0.6132, 0.5559], ["Hf", 0.1232, 0.8727, 0.5786], ["Hf", 0.5523, 0.8637, 0.8006], ["Y", 0.7118, 0.8224, 0.3419], ["O", 0.8527, 0.0909, 0.9312], ["O", 0.7098, 0.4806, 0.5135], ["O", 0.2507, 0.4125, 0.4903], ["O", 0.2562, 0.7814, 0.4708], ["O", 0.3655, 0.6944, 0.2144], ["O", 0.3348, 0.2032, 0.2182], ["Hf", 0.4749, 0.0801, 0.2881], ["Hf", 0.5278, 0.6239, 0.2257], ["O", 0.6796, 0.2526, 0.9986], ["Hf", 0.0504, 0.3562, 0.8227], ["O", 0.5396, 0.9499, 0.6468], ["Y", 0.7158, 0.0747, 0.0741], ["Y", 0.2148, 0.6056, 0.1049], ["O", 0.0131, 0.2186, 0.4332], ["O", 0.4724, 0.7273, 0.6511], ["O", 0.9308, 0.2703, 0.707], ["O", 0.5107, 0.2529, 0.5529]]}, "run_times": ["r²SCAN and HSE06 on the channel's crystal in our DFT code (8 atoms): 41 s on 16 vCPUs (AMD EPYC).", "melt, quench and vibrations of the glass with PET-MAD, 6 runs (99 atoms): 831 to 927 s each on 4 vCPUs (Intel Xeon).", "r²SCAN relaxation of the glass in our DFT code, 6 runs (99 atoms): 112 to 301 s each on 16 vCPUs (AMD EPYC, Intel Xeon).", "levels of the glass in our DFT code, once with HSE06 and twice with dielectric-dependent PBE0, 6 runs (99 atoms): 342 to 863 s each on 16 vCPUs (AMD EPYC, Intel Xeon).", "melt and quench of the insulator on the channel with PET-MAD, 10 runs (221 atoms): 509 to 1,743 s each on 16 vCPUs (AMD EPYC, Intel Xeon).", "r²SCAN relaxation of the stack in our DFT code, 10 runs (221 atoms): 185 to 621 s each on 16 vCPUs (AMD EPYC, Intel Xeon)."]}